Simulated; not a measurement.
{"formula": "Rb2ZrW3O12", "space_group": "R-3m", "property": "spin–orbit splittings at the band edges", "method": {"name": "r²SCAN with spin–orbit coupling", "program": "dft", "known_error": "In our tests on 11 semiconductors with no atom heavier than tellurium, r²SCAN's split-off energies were typically 5% under the measured ones (in Carrier and Wei, arXiv:cond-mat/0403409), while its gaps are usually too narrow, and its spin splittings have had only one test against measurement (Sakano et al., arXiv:1205.3005)."}, "notes": ["The bands, and so the gap, were made self-consistent with spin–orbit coupling, with no atom moved.", "The crystal has an inversion, which with time reversal keeps every level twofold, so no band's spins are split.", "Coordinates of k are in the reciprocal axes of the conventional cell.", "The remaining notes are on the crystal's structure and ground state.", "The gap in r²SCAN is typically 20 to 30% too narrow, by our tests.", "With spin–orbit coupling a gap in r²SCAN is usually too narrow, so it needn't be nearer the real one than the gap without."], "caution": "The crystal's structure or ground state is in some doubt; see the notes after the results.", "values": {"r²SCAN_gap_without_the_coupling_eV": 3.0, "r²SCAN_gap_with_the_coupling_eV": 2.79, "valence_top_at": "near k = (0.27, 0, 1.43)", "conduction_bottom_at": "Γ", "valence_spin_splitting_meV": 0, "valence_spin_splitting_coefficient_α_eV_Å": 0, "conduction_spin_splitting_meV": 0, "conduction_spin_splitting_coefficient_α_eV_Å": 0}, "structure": {"cell": {"a": 7.311, "c": 18.292}, "sites": [["Rb", "6c", 0, 0, 0.3689], ["Zr", "3a", 0, 0, 0], ["W", "9d", 0.5, 0, 0.5], ["O", "18h", 0.1229, 0.8771, 0.1835], ["O", "18h", 0.1334, 0.8666, 0.9334]], "relaxed_in": "r²SCAN", "starting_structure": "a calculated one from the Alexandria database"}, "ground_state": {"method": "r²SCAN", "program": "dft", "energy_above_hull_meV_per_atom": 20, "magnetic_order": "none"}, "notes_on_the_results": {"notes": ["Without the coupling, neither edge is a threefold level that lies clear of the other bands, so no split-off energy is given.", "The remaining notes are on the crystal's structure and ground state.", "Another structure of this formula, one built by analogy with a form of Rb₂MnW₃O₁₂, in space group C2, lies 19 meV per atom below the crystal."]}, "run_times": {"this_property": ["r²SCAN+SOC single point with band energies (18 atoms, 50 k-points, with a search for the band edges over many further k-points): 12 s on 16 vCPUs (AMD EPYC)."]}}